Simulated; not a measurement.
{"formula": "Ag2InGaO4", "space_group": "P-3m1", "property": "point defect", "of": {"defect": "Mg on Ga's site"}, "method": {"name": "HSE06 supercell at one k-point, with the atoms held where r²SCAN left them after a search in PBEsol, and corrected for its size", "program": "VASP 6.6.1, with our DFT code for the band gap and the permittivities, and pydefect 0.10.1 for the correction", "known_error": "Only two deep acceptors' levels were checked, which were 0.06 and 0.13 eV deeper than measured."}, "notes": ["Charges from +1 to −1 were calculated, in a supercell of 96 atoms whose images lie 10.8 Å apart. There, at one mean-value k-point, away from Γ, VASP relaxed eight defect structures with PBEsol, and then, with r²SCAN, the best at each charge that the defect held. A relaxation stops, often at its first step in the second functional, once it is predicted to gain under 4 meV more in the first or 8 meV in the second, and that gain is counted. One that runs out of steps may have up to 50 meV left. The size correction (after Kumagai and Oba) uses a static permittivity of 7.8 to 11.2 by axis.", "Only the nearest neighbours are listed, so longer bonds may be left out.", "The remaining notes are on the crystal's structure and ground state.", "r²SCAN puts Cu's and Ag's filled d levels too high, so such a compound's gap is typically 0.8 to 1.5 eV too narrow, and can close."], "caution": "Some of these results are doubtful; see the notes after them.", "values": {"host_band_gap_eV": 1.75, "stable_charges": [0, -1], "transition_levels": [{"charges": "0/-1", "above_valence_band_eV": null, "below_conduction_band_eV": null}]}, "structure": {"cell": {"a": 3.129, "c": 12.581}, "sites": [["Ag", "2d", "1/3", "2/3", 0.2575], ["In", "1a", 0, 0, 0], ["Ga", "1b", 0, 0, 0.5], ["O", "2d", "1/3", "2/3", 0.0915], ["O", "2d", "1/3", "2/3", 0.4242]], "relaxed_in": "r²SCAN", "starting_structure": "a calculated one from the Open Quantum Materials Database"}, "ground_state": {"method": "r²SCAN", "program": "our DFT code", "energy_above_hull_meV_per_atom": 49, "magnetic_order": "none"}, "notes_on_the_results": {"notes": ["VASP then ran HSE06 on two of the defect's structures and on the perfect cell, with the atoms held. Those are the states that were stable in r²SCAN or might become so, and the hybrid hasn't tested any other charge. The valence-band top is the perfect cell's highest level, moved by r²SCAN's step from its k-point to the true top, and the gap of 1.8 eV is HSE06's by our DFT code.", "A carrier is widely spread in the hybrid. In so small a cell its exchange with itself and the size correction then make its level too deep, so that isn't settled. In our tests such acceptors came out 0.15 to 0.35 eV deeper than measured.", "As the Fermi level rises through the gap, the defect's charge goes from 0 to −1. (0/−1) isn't settled, and came out 0.33 eV above the valence-band top and 1.42 eV below the conduction-band bottom. No positive state was found to be stable in the gap.", "Counting from the valence-band top, the study from r²SCAN's energies, in the same gap, has (0/−1) shallow, about 0.17 eV from the valence-band top by a hydrogen-like model.", "At a charge of −1, it has 6 O at 2.13 Å, where Ga had 6 O at 2.04 Å. At a charge of 0, with one unpaired electron, it has 6 O at 2.13 Å, where Ga had 6 O at 2.04 Å.", "At a charge of 0 a carrier has a wide orbital, which in so small a cell gains up to 0.10 eV too much by exchange with itself, so it may be bound that much less."]}, "run_times": {"this_property": ["Our DFT code, r²SCAN single point (8 atoms, 144 k-points): 5 s on 4 vCPUs (Intel Xeon 6975P-C).", "Our DFT code, HSE06 single point with band energies (8 atoms, 225 k-points, bands at 2 k-points): 49 s on 16 vCPUs (AMD EPYC).", "Our DFT code, r²SCAN single point with band energies (8 atoms, 225 k-points, bands at 4 k-points): 5 s on 4 vCPUs (Intel Xeon).", "Our DFT code, r²SCAN DFPT Γ-point phonons, permittivity and Born charges with their ground state (8 atoms, 225 k-points, further k-points of its own for the field's response): 2.6 min on 4 vCPUs (Intel Xeon Platinum 8488C).", "pydefect, finite-size charge corrections, 8 runs: 2 to 3 s each on 4 vCPUs, summing to 18 s.", "Its runs, timed or not, include those on the perfect crystal, and the semilocal search for the defect's structures."]}}